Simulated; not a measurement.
{"formula": "KYSnBr6", "space_group": "P-31c", "property": "effective masses", "method": {"name": "r²SCAN+rVV10 without spin–orbit coupling or phonons, as the bare bands' conductivity masses, averaged over each edge's carriers at 300 K", "program": "The DFT code and BoltzTraP2 26.3.1"}, "notes": ["A carrier's mass is the harmonic mean over directions.", "The distance to the next band is the least at one k-point, among the states within 0.1 eV of the edge.", "Spin–orbit coupling on its heavy atoms can change the masses markedly.", "Coordinates of k are in the reciprocal axes of the conventional cell.", "The remaining notes are on the crystal's structure and ground state.", "The gap of a halide in r²SCAN+rVV10 is typically 25 to 35% too narrow, by our tests.", "With spin–orbit coupling a gap in r²SCAN+rVV10 is usually too narrow, so it needn't be nearer the real one than the gap without."], "caution": "Some of these results are doubtful; see the notes after them.", "structure": {"cell": {"a": 7.472, "c": 13.445}, "sites": [["K", "2b", 0, 0, 0], ["Y", "2c", "1/3", "2/3", 0.25], ["Sn", "2d", "2/3", "1/3", 0.25], ["Br", "12i", 0.0174, 0.3733, 0.1296]], "relaxed_in": "r²SCAN+rVV10", "starting_structure": "a calculated one from the Alexandria database"}, "values": {"electron_mass_mₑ": 7.3, "electron_masses_by_direction_mₑ": {"in the ab plane": 6.5, "along c": 9.6}, "electron_density_of_states_mass_mₑ": 12, "effective_density_of_conduction_states_at_300_K_per_cm3": 1e+21, "conduction_bottom_at": "near k = (0.36, 0.27, 0.29)", "distance_to_the_next_conduction_band_eV": 0.0, "hole_mass_mₑ": 11, "hole_masses_by_direction_mₑ": {"in the ab plane": 10, "along c": 13}, "hole_density_of_states_mass_mₑ": 15, "effective_density_of_valence_states_at_300_K_per_cm3": 1.5e+21, "valence_top_at": "near k = (0.2, 0.2, 0)", "distance_to_the_next_valence_band_eV": 0.0}, "ground_state": {"method": "r²SCAN+rVV10", "program": "dft", "energy_above_hull_meV_per_atom": 26, "magnetic_order": "none"}, "notes_on_the_results": {"notes": ["HSE06 puts the conduction bottom at Γ, so the electrons' masses may differ from these."], "on_the_method": {"known_error": "We have no test on bands as narrow as its electrons' and holes', whose masses depend strongly on the functional, and whose real carriers often hop as small polarons."}}, "run_times": {"this_property": ["r²SCAN+rVV10 single point with band energies, 5 runs (18 atoms, 18 k-points): from 12 s (bands at 17 k-points) to 31 s (bands at 121 k-points) on 16 vCPUs, summing to 1.8 min.", "r²SCAN+rVV10 single point with band energies (18 atoms, 18 k-points, bands at 2 k-points): 18 s on 4 vCPUs (Intel Xeon).", "BoltzTraP2, band interpolation and Boltzmann transport (18 atoms, 12 bands, 155 irreducible k-points): 5 s on 4 vCPUs (AMD EPYC).", "Together these used 31 vCPU-minutes."]}}